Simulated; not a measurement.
{"material": "amorphous Si₂₈Ge₁₉Se₄₀S₁₃", "family": "infrared chalcogenide glasses", "design": {"base": "Se", "second": "Ge", "second_percent": 19, "third": "Si", "third_percent": 28, "fourth": "S", "fourth_percent": 13}, "nominal_atomic_percent": {"Ge": 19.0, "S": 13.0, "Se": 40.0, "Si": 28.0}, "method": "One cell of this glass, which learned potentials quenched from the melt and DFT then relaxed. One cell's values scatter about the glass's. The melts were cooled under a load, which was chosen to bring six trial glasses near their measured densities. So fast a quench leaves more disorder than a real glass has, and the composition may really crystallise or unmix. VASP then calculated the cells in r²SCAN+rVV10 at one k-point, without spin. A learned potential proposes how the ions follow a strain or a field, and directions in which it slides are pinned. That can leave one cell's modulus a fifth too high. The moduli are Voigt's averages, an upper bound. Neighbours are counted within 0.4 Å of the sum of their covalent radii but not across four-membered rings, and their means are over the atoms. The mean bond length averages each kind of bond's median. The formation energy is from the elements' crystals and molecules, with no correction. The electrons' responses are plain r²SCAN's. The spectrum is of independent electrons on a finer mesh, with the empty bands raised by HSE06's shift. Tauc's line is fitted where α is 100,000 to 400,000 per cm. The index is at 1550 nm, from that spectrum alone. The index leaves out the defects' absorption, below the Tauc gap or under 0.25 eV in r²SCAN. A nearly gapless cell's index can be a fifth from the others'.", "check_against_measurements": {"summary": "Against measurements on chalcogenide films and glasses, this method's mean error, and its root-mean-square error in a change, were: density 3% low and 4% (32 cases, and 1 with no value); Young's modulus 14% low and 20% (32 cases); index 7% high and 11% (18 cases); dielectric constant κ 4% high and 24% (8 cases, and 2 with no value); Tauc gap 22% low and 29% (27 cases). Over amorphous materials of all sorts, they were 1% high and 2% for 50 bond lengths, and 1% high and 13% for 53 coordination numbers. Between like materials the Tauc gap did no better than predicting no change. There were too few cases to judge dielectric constant κ. No formation energy or thermal conductivity was compared.", "properties": {"density": {"bar": "met", "least_change_taken_as_resolved": "10%"}, "Young's modulus": {"bar": "missed, with an error in a change of 20%, against a bar of 13% and 44% for predicting no change", "least_change_taken_as_resolved": "22%"}, "refractive index": {"bar": "missed, with an error in a change of 11%, against a bar of 3.5% and 22% for predicting no change", "least_change_taken_as_resolved": "13%"}, "mean bond length": {"bar": "missed, with an error in a change of 2.7% among films, against a bar of 2% and 22% for predicting no change", "least_change_taken_as_resolved": "4%"}, "mean coordination number": {"bar": "missed, with an error in a change of 13% (15% among films), against a bar of 10% and 69% for predicting no change", "least_change_taken_as_resolved": "17%"}}, "failed": {"Tauc gap, between like materials": "an error in a change of 29%, against a bar of 9% and 24% for predicting no change"}}, "atoms_in_the_cell": {"Ge": 19, "S": 13, "Se": 40, "Si": 28}, "density_g_per_cm3": 3.378, "youngs_modulus_gpa": 19.74, "mean_coordination": 2.92, "mean_bond_length_angstrom": 2.327, "formation_energy_ev_per_atom": -0.287, "static_dielectric_constant": 7.525, "refractive_index": 2.478, "tauc_gap_ev": 1.766, "bulk_modulus_gpa": 14.993, "shear_modulus_gpa": 7.708, "electronic_dielectric_constant": 5.754, "hse06_gap_between_levels_at_gamma_ev": 1.727, "failures": [], "structure_from_the_learned_potential": {"cubic_cell_side_angstrom": 14.125, "positions_angstrom": {"Ge": [[12.388, 4.886, 12.123], [0.607, 11.403, 8.943], [10.153, 7.446, 12.449], [8.236, 14.106, 1.216], [1.362, 5.855, 4.892], [12.95, 8.383, 6.092], [9.482, 8.966, 8.279], [2.379, 2.078, 4.299], [0.64, 3.994, 12.902], [12.135, 7.14, 11.037], [4.698, 13.902, 2.079], [6.763, 0.654, 3.054], [11.419, 9.007, 9.681], [11.008, 9.851, 6.575], [8.342, 8.36, 4.303], [9.013, 12.185, 3.927], [4.738, 12.601, 5.751], [12.233, 11.051, 8.428], [4.551, 0.689, 6.916]], "S": [[0.593, 4.945, 0.958], [8.132, 1.712, 10.5], [0.544, 13.695, 1.938], [11.701, 6.303, 3.177], [6.434, 9.617, 4.422], [13.325, 10.58, 12.082], [2.722, 11.861, 13.906], [11.717, 9.798, 2.877], [8.82, 12.557, 9.422], [1.586, 5.554, 11.448], [10.674, 3.634, 11.269], [13.154, 8.111, 0.337], [4.368, 7.214, 2.725]], "Se": [[0.492, 0.218, 12.739], [2.65, 7.868, 0.011], [7.058, 13.891, 13.268], [11.976, 1.87, 0.989], [11.68, 0.153, 10.697], [8.244, 6.952, 8.238], [9.883, 9.647, 13.312], [3.549, 1.204, 0.56], [13.348, 2.849, 8.69], [4.548, 7.531, 9.434], [0.738, 8.202, 9.039], [6.032, 5.948, 5.615], [11.616, 12.588, 0.267], [7.044, 9.839, 11.136], [3.353, 10.696, 10.432], [13.264, 6.008, 6.507], [2.647, 2.173, 6.625], [8.1, 6.275, 11.968], [11.886, 0.182, 6.956], [4.88, 0.381, 9.27], [2.677, 7.515, 6.078], [3.282, 13.88, 4.02], [9.989, 3.539, 7.532], [0.996, 13.863, 8.963], [12.671, 2.99, 4.803], [5.316, 2.995, 11.769], [8.268, 3.092, 14.039], [8.951, 3.46, 3.77], [10.745, 13.87, 3.762], [6.321, 3.705, 8.09], [5.375, 4.01, 2.674], [6.153, 10.671, 7.846], [7.973, 6.929, 2.41], [8.102, 0.638, 6.528], [5.616, 9.967, 0.684], [3.309, 10.539, 3.213], [1.578, 11.062, 6.678], [0.826, 7.837, 3.148], [8.284, 11.764, 1.714], [10.878, 5.644, 14.08]], "Si": [[10.858, 12.228, 10.077], [13.063, 0.574, 8.889], [13.24, 0.046, 0.41], [5.277, 9.676, 9.706], [10.611, 0.093, 1.517], [8.19, 6.583, 5.999], [10.127, 10.061, 4.342], [1.063, 8.904, 6.868], [6.368, 2.148, 6.372], [13.603, 8.456, 12.382], [9.598, 4.697, 5.598], [6.052, 6.075, 3.34], [12.716, 8.113, 3.743], [6.141, 2.179, 9.789], [11.802, 5.109, 4.948], [11.932, 2.462, 6.935], [8.006, 10.607, 9.195], [7.103, 13.361, 4.968], [1.657, 7.577, 12.113], [9.383, 4.533, 12.689], [0.75, 7.028, 0.951], [7.207, 1.882, 12.414], [1.92, 13.782, 0.287], [2.658, 8.523, 10.243], [5.106, 9.219, 2.798], [4.146, 11.596, 1.35], [6.759, 2.825, 4.097], [11.208, 10.443, 11.579]]}}, "structure_relaxed_by_dft": {"cubic_cell_side_angstrom": 14.132, "positions_angstrom": {"Ge": [[12.342, 4.863, 12.187], [0.652, 11.479, 8.975], [10.127, 7.466, 12.417], [8.235, 14.118, 1.205], [1.303, 5.876, 4.902], [12.986, 8.47, 6.088], [9.503, 8.98, 8.313], [2.434, 2.071, 4.207], [0.601, 3.992, 12.982], [12.139, 7.119, 11.003], [4.728, 13.875, 2.072], [6.793, 0.625, 3.077], [11.48, 9.05, 9.691], [10.995, 9.868, 6.592], [8.362, 8.338, 4.279], [8.997, 12.194, 3.922], [4.73, 12.552, 5.735], [12.315, 11.082, 8.403], [4.587, 0.676, 6.86]], "S": [[0.521, 4.919, 1.04], [8.111, 1.705, 10.542], [0.514, 13.708, 1.934], [11.63, 6.384, 3.219], [6.441, 9.593, 4.43], [13.347, 10.568, 12.158], [2.719, 11.87, 13.951], [11.709, 9.844, 2.875], [8.86, 12.567, 9.447], [1.548, 5.502, 11.475], [10.626, 3.606, 11.329], [13.137, 8.076, 0.318], [4.347, 7.193, 2.746]], "Se": [[0.509, 0.19, 12.73], [2.627, 7.795, 0.001], [6.984, 13.905, 13.307], [11.974, 1.879, 0.957], [11.763, 0.106, 10.674], [8.237, 6.963, 8.247], [9.856, 9.68, 13.295], [3.548, 1.209, 0.599], [13.333, 2.889, 8.742], [4.542, 7.534, 9.412], [0.75, 8.206, 9.03], [6.042, 5.948, 5.626], [11.594, 12.602, 0.237], [7.073, 9.792, 11.118], [3.388, 10.678, 10.509], [13.238, 6.081, 6.524], [2.732, 2.237, 6.522], [8.056, 6.29, 11.995], [11.951, 0.222, 6.918], [4.901, 0.358, 9.216], [2.667, 7.518, 6.056], [3.277, 13.839, 4.018], [10.03, 3.595, 7.56], [1.07, 13.939, 8.878], [12.718, 3.058, 4.813], [5.256, 2.971, 11.745], [8.206, 3.093, 14.069], [8.975, 3.423, 3.793], [10.744, 13.876, 3.732], [6.361, 3.69, 8.087], [5.389, 3.971, 2.678], [6.151, 10.73, 7.874], [7.935, 6.91, 2.383], [8.186, 0.649, 6.499], [5.601, 9.93, 0.682], [3.324, 10.537, 3.231], [1.639, 11.099, 6.695], [0.805, 7.869, 3.141], [8.279, 11.765, 1.703], [10.832, 5.661, 14.09]], "Si": [[10.906, 12.207, 10.049], [13.126, 0.587, 8.861], [13.239, 0.04, 0.387], [5.287, 9.675, 9.715], [10.603, 0.111, 1.482], [8.202, 6.59, 6.001], [10.127, 10.074, 4.346], [1.106, 8.946, 6.873], [6.43, 2.126, 6.391], [13.61, 8.44, 12.374], [9.6, 4.702, 5.604], [6.029, 6.056, 3.348], [12.715, 8.163, 3.74], [6.144, 2.161, 9.784], [11.791, 5.153, 4.96], [11.962, 2.505, 6.944], [8.021, 10.632, 9.197], [7.1, 13.336, 5.009], [1.64, 7.53, 12.104], [9.336, 4.538, 12.721], [0.712, 6.996, 0.958], [7.154, 1.888, 12.433], [1.914, 13.798, 0.311], [2.663, 8.517, 10.25], [5.108, 9.194, 2.808], [4.16, 11.58, 1.357], [6.773, 2.813, 4.118], [11.243, 10.456, 11.617]]}}, "run_times": ["melt and quench on a learned NEP in LAMMPS, and an anneal on PET-MAD-S 1.6, 6 runs (100 atoms): 851 to 1,041 s each on 4 vCPUs (AMD EPYC).", "r²SCAN+rVV10 relaxation in VASP, 6 runs (100 atoms): 464 to 1,828 s each on 16 vCPUs (AMD EPYC, Intel Xeon).", "r²SCAN response to a field in VASP, 4 runs (100 atoms): 986 to 1,405 s each on 16 vCPUs (Intel Xeon).", "r²SCAN+rVV10 force constants in VASP, 4 runs (100 atoms): 394 to 1,050 s each on 16 vCPUs (AMD EPYC, Intel Xeon).", "r²SCAN+rVV10 elastic constants in VASP, 6 runs (100 atoms): 596 to 1,235 s each on 16 vCPUs (AMD EPYC, Intel Xeon).", "HSE06 levels in VASP, 4 runs (100 atoms): 126 to 369 s each on 16 vCPUs (AMD EPYC, Intel Xeon).", "r²SCAN optical spectrum in VASP, 4 runs (100 atoms): 338 to 401 s each on 16 vCPUs (Intel Xeon)."]}